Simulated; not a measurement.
{"formula": "InP", "space_group": "F-43m", "property": "point defect", "of": {"defect": "interstitial P"}, "method": {"name": "r²SCAN+rVV10 supercell at one k-point, searched from several starting structures in PBEsol, corrected for its size, and set against HSE06's band edges, with the energies of the states that are stable or nearly so from a larger supercell of 128 atoms", "program": "VASP 6.6.1, with our DFT code for the band edges and the permittivity, and pydefect 0.10.1 for the correction", "known_error": "This sort of defect wasn't checked systematically, but donors' levels deeper than 0.1 eV were 0.4 eV from measured ones on average, and anion vacancies' 0.6 eV; formation energies were 0.5 eV off for Schottky and Frenkel pairs, nearly all in halides, and a like calculation of neutral oxygen vacancies was 0.8 eV off; those tests had no larger supercell."}, "notes": ["Charges from +3 to −3 were calculated, in a supercell of 54 atoms whose images lie 12.5 Å apart. There, at one mean-value k-point, away from Γ, VASP relaxed 27 defect structures with PBEsol, and then, with r²SCAN+rVV10, the best at each charge that the defect held. A relaxation stops, often at its first step in the second functional, once it is predicted to gain under 4 meV more in the first or 8 meV in the second, and that gain is counted. One that runs out of steps may have up to 50 meV left. The size correction (after Kumagai and Oba) uses a static permittivity of 12.5."], "caution": "Some of these results are doubtful; see the notes after them.", "structure": {"cell": {"a": 5.886}, "sites": [["In", "4a", 0, 0, 0], ["P", "4c", 0.25, 0.25, 0.25]], "relaxed_in": "r²SCAN+rVV10", "starting_structure": "a measured one from the Crystallography Open Database"}, "values": {"host_band_gap_eV": 1.42, "stable_charges": [3, 2, 1, 0, -1], "transition_levels": [{"charges": "+3/+2", "above_valence_band_eV": 0.06, "below_conduction_band_eV": 1.36}, {"charges": "+2/+1", "above_valence_band_eV": 0.23, "below_conduction_band_eV": 1.19}, {"charges": "+1/0", "above_valence_band_eV": 0.71, "below_conduction_band_eV": 0.71}, {"charges": "0/-1", "above_valence_band_eV": 1.32, "below_conduction_band_eV": 0.09}], "formation_energy_with_fermi_level_at_valence_band_top_eV": {"+3": 2.0, "+2": 2.06, "+1": 2.29, "0": 2.99, "-1": 4.32, "-2": 6.67}, "formation_energy_with_fermi_level_in_mid_gap_eV": 2.99, "growth_for_these_energies": {"favours_the_defect": "most", "chemical_potentials_from_elements_at_0_K_eV": {"P": 0.0}, "in_equilibrium_with": ["elemental P"]}, "opposite_growth": {"chemical_potentials_from_elements_at_0_K_eV": {"P": -0.7}, "in_equilibrium_with": ["elemental In"], "adds_to_formation_energy_eV": 0.71}, "unpaired_electrons": {"+3": 0, "+2": 1, "+1": 0, "0": 1, "-1": 0}, "capture_of_a_carrier": {"charge_before": 0, "captures": "hole", "zero_phonon_line_eV": 0.71, "relaxation_energy_eV": 0.6, "mean_phonon_energy_meV": 21, "huang_rhys_factor": null, "classical_barrier_to_nonradiative_capture_eV": 0.0, "emission_peak_if_radiative_eV": null, "emission_width_at_300_K_eV": null}}, "ground_state": {"method": "r²SCAN+rVV10", "program": "our DFT code", "energy_above_hull_meV_per_atom": 0, "magnetic_order": "none"}, "notes_on_the_results": {"notes": ["Aligned by the mean electrostatic potential, HSE06's valence-band top lies 0.23 eV below r²SCAN+rVV10's, and its conduction-band bottom 0.12 eV above r²SCAN+rVV10's, whose gap is 1.06 eV with the supercell's settings. Unless it is said below, a deep level stays put while those edges move, so its depth changes by that edge's shift.", "With r²SCAN+rVV10, VASP also relaxed the states that are stable or nearly so in a larger supercell, of 128 atoms whose images lie 16.6 Å apart, and corrected them likewise. That changed their energies by +0.08 eV at +3, +0.17 eV at +2, +0.17 eV at +1, +0.05 eV at 0 and +0.02 eV at −1. The results include those changes, while the structures, the relaxation that follows a capture and any other state's energy are the first cell's. Counting from the valence-band top, the first cell alone gave (+2/+1) at 0.23 eV; (+1/0) at 0.82 eV; (0/−1) at 1.36 eV. A still larger cell might move (+1/0) and the formation energy by up to as much again, either way.", "At a charge of −1, it has 1 P at 2.39 Å and 3 In at 2.40 to 2.65 Å, and one P atom has moved 1.3 Å away from it. At a charge of 0, with one unpaired electron and 70% of the atoms' spin on two P, it has 1 P at 2.20 Å and 1 In at 2.45 Å, and one P atom has moved 1.2 Å away from it. At a charge of +1, it has 3 P at 2.27 to 2.32 Å and 2 In at 2.76 Å. At a charge of +2, with one unpaired electron and 54% of the atoms' spin on one P, it has 3 P at 2.31 Å. At a charge of +3, it has 4 P at 2.32 to 2.39 Å.", "At a charge of 0 the defect can capture a hole from the valence-band top, which frees 0.71 eV. The atoms then move, by 13.8 amu^½ Å in mass-weighted distance, and give 0.60 eV to phonons, so the emission peaks at 0.10 eV. Of that relaxation, 0.08 eV is the correction for the cell's size, mostly for the ions' polarisation beyond it. The motion and its forces are only those within the cell. By the forces that set off that motion, the phonons' mean energy is 21 meV, and so the Huang–Rhys factor is 29. That makes the band 0.26 eV wide at half its height in the cold, and 0.43 eV at 300 K. The two states' parabolas cross 0.00 eV up, which is the classical barrier to capture without light. Any error in HSE06's gap passes into these energies. Stiff modes rule the phonons' mean energy, and far softer ones the atoms' motion, so that Huang–Rhys factor can't be trusted. By these energies so much of what the capture frees goes to phonons that it would hardly give light, so its peak and width are only for information. In our tests in GaN, this method's emission peaks were 0.15 to 0.9 eV too low.", "That near the valence-band top, and at so high a charge, (+3/+2) and (+2/+1) may not lie in the gap at all, given the error of the correction for the cell's size. Not every starting structure settled in the search for a distortion that traps an electron at a charge of +1, so a lower state at a charge of 0 may have been missed.", "These further numbers aren't settled. At a charge of 0 the search for a trapped electron found one that is bound by 0.51 eV, but its level reached the gap's other edge, where this method can't follow it. The distortion that traps the electron costs 0.63 eV, so that its light would peak at 0.28 eV.", "With the Fermi level at the valence-band top, the formation energy is 8.56 eV at a charge of −3. By these runs that charge is never stable, and in a larger cell the defect may not keep it.", "At a charge of −2, where it isn't stable, the last carriers may be the band's own, which only so small a cell holds near the defect. The level (+3/+2) lies inside r²SCAN's own valence band, and would leave the gap if it moved with that edge to HSE06's. The level (+2/+1) lies inside r²SCAN's own valence band, and would leave the gap if it moved with that edge to HSE06's. The level (0/−1) lies inside r²SCAN's own conduction band, and would leave the gap if it moved with that edge to HSE06's. The level (0/−1) lies so near the conduction-band bottom that the charge −1 may not be stable. The charge +2 is stable by only 0.09 eV, which is within this method's error, so it may not be stable at all. Each charge's spin was chosen in PBEsol, at a k-point that splits degenerate levels, so a higher one may be the true one. Only the nearest neighbours are listed, so longer bonds may be left out.", "The remaining notes are on the crystal's structure and ground state.", "At its size, the gap in r²SCAN+rVV10 is typically 20 to 40% too narrow, by our tests, and can be under half the real one."]}, "run_times": {"this_property": ["Our DFT code, r²SCAN single point, 2 runs (2 atoms): 2 s (6×6×6 k-mesh) and 3 s (9×9×9 k-mesh) on 4 vCPUs (Intel Xeon).", "Our DFT code, r²SCAN single point with band energies, 3 runs (2 atoms): from 4 s (7×7×7 k-mesh, bands at 4 k-points) to 7 s (6×6×6 k-mesh, bands at 45 k-points) on 4 vCPUs, summing to 17 s.", "Our DFT code, HSE06 single point with band energies (2 atoms, 7×7×7 k-mesh, bands at 2 k-points): 11 s on 16 vCPUs (AMD EPYC).", "Our DFT code, r²SCAN DFPT Γ-point phonons, permittivity and Born charges with their ground state (2 atoms, 432 k-points, 2,000-point k-mesh for the density and further k-points of its own for the field's response): 14 s on 4 vCPUs (AMD EPYC).", "pydefect, finite-size charge corrections, 41 runs: 2 to 4 s each on 4 vCPUs, summing to 90 s.", "Its runs, timed or not, include those on the perfect crystal, and any on an element, but not those behind its hull of competing phases."]}}